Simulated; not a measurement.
{"title": "CH₃F breaking the Si–O back bond of (*O)₃SiF, on α-cristobalite SiO₂(101) with 4.9 F per nm²", "sort": "cleavage of a back bond", "process": "chemical etching, by neutral molecules or atoms in a vacuum, with no ions, light or solvent", "equation": "(*O)₃SiF + CH₃F(g) → (*O)₂SiF₂ + *OCH₃", "notation": "A star marks an atom that is bound to the rest of the solid, a dot a dangling bond, and (g) one molecule or atom in the gas.", "surface": "α-cristobalite SiO₂(101) with 4.9 F per nm².", "molecules": ["CH₃F, fluoromethane"], "series": [{"series": "A molecule breaks one of a surface atom's bonds (the proton's relay: none; the surface: α-cristobalite SiO₂(101) with 4.9 F per nm²; the site: 1; the bond: to *O (a back bond); the atom's end groups: F; the atom's bonds to the solid: 3)", "what_changes": "the etchant", "here": "CH₃F"}, {"series": "A molecule breaks one of a surface atom's bonds (the etchant: CH₃F; the proton's relay: none; the atom's end groups: F; the atom's bonds to the solid: 3; the kind of bond: one to the solid)", "what_changes": "the surface and its site", "here": "α-cristobalite SiO₂(101) with 4.9 F per nm²; site 1; (*O)₃SiF; bond to *O (a back bond)"}, {"series": "A molecule breaks one of a surface atom's bonds (the etchant: CH₃F; the proton's relay: none; the surface: α-cristobalite SiO₂(101) with 4.9 F per nm²; the site: 1; the atom's end groups at first: F; the kind of bond: one to the solid; the earlier steps' gas: HF)", "what_changes": "the number of earlier steps on that atom", "here": "0, (*O)₃SiF, bond to *O (a back bond)"}], "method": {"slab": "The slab was cut from the bulk crystal, with two sheets of tetrahedra. Its lowest layers are held at the bulk's places, and their cut bonds are capped with H. Its top was annealed with the learned potential PET-MAD-S 1.6, and r²SCAN+rVV10 then chose among several forms. For this record DFT relaxed all but the 40 held atoms of the slab's 104 (Si₃₂H₈O₅₆F₈), in a periodic cell of 12.86 by 12.86 Å at 99° (1.63 nm²) that is 22.5 Å high. The cell's sides and the held atoms' places were set beforehand, with our DFT code, another plane-wave PAW code.", "dft": "Plane-wave PAW DFT in VASP 6.6.1, with a cutoff of 500 eV, the Γ point alone, Gaussian smearing of 0.01 eV and a dipole correction. Each gas is one molecule in a box, at the same cutoff. The PAW datasets are VASP's C_GW_new, F_GW_new, H_GW, O_GW_new and Si, whose projectors are applied in real space on slabs. Structures were converged on r²SCAN+rVV10's own forces, to 0.03 eV/Å unless a doubt says otherwise, by our optimiser, in which a learned potential only chooses the next point. Each energy is then a single point from a fresh start, with its total moment held at a whole number. Where a closed shell on a slab had orbitals that polarise easily, or a narrow gap, a start with opposed moments was tried too, and a triplet if that won, if the gap was narrow or, in r²SCAN+rVV10, if one atom had filled and empty levels close together. A molecule with a small gap was tried at other total moments. Other methods began from r²SCAN+rVV10's moments, and on a slab kept an open shell's total. The lowest state is given, and that search can miss a lower one. The values in HSE06-D3(BJ), rev-vdW-DF2 and RPBE are such single points on r²SCAN+rVV10's structures, and not those methods' own minima or saddles. RPBE has no dispersion term, so can put a state that dispersion binds, as it does a large adsorbed molecule, far too high. Short launches in RPBE start each run, seed its spins, and print the charges of r²SCAN+rVV10's orbitals, which they then hold still. Their energies and forces, of which VASP can warn, aren't used. HSE06's exact exchange is on VASP's coarser grid (PRECFOCK = Fast), which by an estimate puts about 1% of such cases off by 0.02 to 0.05 eV, or over 10% of a small value.", "search": "Paths were searched with the potential PET-MAD (PET-MAD-S 1.6, learned from r²SCAN without spin), with D3(BJ) added. From 3 choices of reacting atoms it relaxed 100 poses with the bonds half made, tried to climb from 7 of them to saddles, and drove the bonds from 10 other starts, and found 14 paths, repeats included. 3 of the lowest paths were then tried in DFT. The record gives one that runs downhill from the gas if there is one, and otherwise the lowest, preferring those without side reactions. Each saddle has a negative curvature in DFT, and was followed down on both sides. A lower path, or another reaction altogether, may exist. Any barrier between the gas and the path's start wasn't searched for in DFT. Beside those counts, a second search from 26 new starts, with another learned potential, offered DFT no further path. The lowest product was also sought by a second search, from new starts.", "clusters": "A value “on a cluster” is the slab's in HSE06-D3(BJ), plus the named method's less HSE06-D3(BJ)'s on CH8F2O3Si2, which is cut from each structure around the reacting atoms, with H on its 5 cut bonds. A gas is its own cluster. Those runs are PySCF's, all-electron and scalar-relativistic (X2C), with density fitting and no counterpoise correction. The functionals are in x2c-TZVPPall with added diffuse functions, and the VV10 and rVV10 terms are evaluated on densities that were converged without them. CCSD(T) is on restricted Hartree–Fock orbitals in x2c-TZVPPall, with a frozen core, and without the empty natural orbitals that MP2 and HSE06 hardly fill. MP2 adds those orbitals and the step to x2c-QZVPPall with diffuse functions, without extrapolating. Whatever the cluster leaves out, such as most of a molecule's binding by dispersion, stays the hybrid's. As a test of the cut, the change from r²SCAN+rVV10 to HSE06-D3(BJ) in the barrier differs by 0.08 eV between cluster and slab, or 3% of that value. In six steps of deposition, ωB97M-V's values on a cluster lay a mean 0.07 eV (6%) from its values on the whole slab in our DFT code, mostly binding more, and 0.19 eV (25%) for one adsorption.", "zero_point_terms": "They are harmonic, from the vibrations of 11 atoms at and around the reacting bonds, with all the others held. DFT's are from central differences of 0.03 Å, which soften the turning of an X–H, so that a free H₂'s or HF's reads up to about 200i cm⁻¹. "}, "known_errors": ["Where 17 saddles from the same search were set against experiments, mostly for small molecules on silicon and metals, r²SCAN+rVV10's energy from the gas was off by 0.38 eV on average (70% of their mean size), and too low in 16. Against seven measured activation energies of eliminations from silanes, halodisilanes and germanes in the gas, r²SCAN+rVV10 with zero-point terms was off by 0.18 eV on average (8%), and missed our mark on the changes between like reactions (0.28 eV off, or about 100% of their mean size). On those molecules ωB97M-V (7%) and CCSD(T) (5%) met our marks. The highest step of one atom's removal didn't predict the measured activation energies of eight whole etches of Si and SiO₂, and missed our mark. Three of those, all by halogens or their atoms, had a stage for which no path to a stable product was found, and the other five were off by 0.8 eV on average (about 80%). These checks, and any counts of repeated searches, are from calculations in our DFT code, another code. The quickest 26 of 28 steps that were searched afresh in both codes had the same sort of outcome, though in one a search found only a part of the path. Their r²SCAN+rVV10 barriers and other energies differed by a mean 0.018 eV (under 2%), and by at most 0.05 eV but for two reaction energies (0.13 and 0.28 eV), whose searches probably found different products. The other 2 weren't compared.", "In a random 44 steps with a whole barrier, a harder search from another seed moved that by a mean 0.04 eV (3%), and lowered no highest saddle by over 0.05 eV, but in two it found only a barrier 0.3 or 0.5 eV (5 or 48%) higher. Of eight with a partial or stray path, it lowered one by 1.05 eV (75% of those barriers' mean). Of 11 with no barrier, it gave a saddle in one. ", "Energies are electronic ones, extrapolated to no smearing, with no zero-point, thermal or entropy terms and no spin–orbit coupling. They hold for this slab and coverage, and the slab's size wasn't varied for this case."], "reacting_bonds": {"mechanism_searched": "The reacting Si atom gains F, and the O atom from which it parts gains CH₃.", "site_and_mechanism": "directly", "bonds_to_form": ["Si81–F109", "O85–C105"], "bonds_to_break": ["F109–C105", "Si81–O85"]}, "outcome": "One saddle was found on the path.", "values": [{"quantity": "barrier", "definition": "The energy of the saddle less that of the path's start.", "eV": {"r²SCAN+rVV10": 2.7, "CCSD(T) on a cluster": 2.98, "HSE06-D3(BJ)": 2.92, "rev-vdW-DF2": 2.54, "RPBE": 2.8, "ωB97M-V on a cluster": 2.85}, "agreement": "The slab's 3 methods with dispersion span 0.38 eV, or 14% of r²SCAN+rVV10's value.", "zero_point_term_to_add_eV": {"r²SCAN+rVV10": -0.05}}, {"quantity": "saddle's energy from the gas", "definition": "The energy of the saddle less that of the reactants apart. It's negative where the saddle lies below the gas's level.", "eV": {"r²SCAN+rVV10": 2.38, "CCSD(T) on a cluster": 2.75, "HSE06-D3(BJ)": 2.69, "rev-vdW-DF2": 2.29, "RPBE": 2.9, "ωB97M-V on a cluster": 2.6}, "agreement": "The slab's 3 methods with dispersion agree on the sign, and span 0.40 eV, or 17% of r²SCAN+rVV10's value. RPBE, without dispersion, has the same sign as r²SCAN+rVV10.", "zero_point_term_to_add_eV": {"r²SCAN+rVV10": -0.03}}, {"quantity": "reverse barrier", "definition": "The energy of the saddle less that of the path's end.", "eV": {"r²SCAN+rVV10": 2.28, "CCSD(T) on a cluster": 2.54, "HSE06-D3(BJ)": 2.43, "rev-vdW-DF2": 2.04, "RPBE": 1.92, "ωB97M-V on a cluster": 2.38}, "agreement": "The slab's 3 methods with dispersion span 0.39 eV, or 17% of r²SCAN+rVV10's value.", "zero_point_term_to_add_eV": {"r²SCAN+rVV10": -0.1}}, {"quantity": "largest rise", "definition": "Each method's own largest rise from one state to a later one, between the reactants and the products, among the states that it calculated. In r²SCAN+rVV10 it's from the path's start to the saddle.", "eV": {"r²SCAN+rVV10": 2.7, "CCSD(T) on a cluster": 2.98, "HSE06-D3(BJ)": 2.92, "rev-vdW-DF2": 2.54, "RPBE": 2.9, "ωB97M-V on a cluster": 2.85}, "agreement": "The slab's 3 methods with dispersion span 0.38 eV, or 14% of r²SCAN+rVV10's value.", "zero_point_term_to_add_eV": {"r²SCAN+rVV10": -0.05}}, {"quantity": "adsorption energy", "definition": "The energy of the path's start less that of the reactants apart. It's negative where the gas binds, before it reacts. Only places near the reacting sites were searched.", "eV": {"r²SCAN+rVV10": -0.32, "CCSD(T) on a cluster": -0.24, "HSE06-D3(BJ)": -0.23, "rev-vdW-DF2": -0.25, "RPBE": 0.1, "ωB97M-V on a cluster": -0.25}, "agreement": "The slab's 3 methods with dispersion agree on the sign, and span 0.09 eV, or 28% of r²SCAN+rVV10's value. RPBE, without dispersion, has the opposite sign to r²SCAN+rVV10.", "zero_point_term_to_add_eV": {"r²SCAN+rVV10": 0.03}}, {"quantity": "reaction energy", "definition": "The energy of the path's end less that of the reactants apart. It's negative where the step releases energy. The product is the minimum in which this path ends, and may not be the lowest.", "eV": {"r²SCAN+rVV10": 0.1, "CCSD(T) on a cluster": 0.21, "HSE06-D3(BJ)": 0.27, "rev-vdW-DF2": 0.25, "RPBE": 0.98, "ωB97M-V on a cluster": 0.21}, "agreement": "The slab's 3 methods with dispersion agree on the sign, and span 0.17 eV. RPBE, without dispersion, has the same sign as r²SCAN+rVV10.", "zero_point_term_to_add_eV": {"r²SCAN+rVV10": 0.07}}], "rate_constants": {"about": "log₁₀ of rates in s⁻¹ over one saddle at one site, by harmonic transition-state theory. Each takes its method's energies, and r²SCAN+rVV10's quantum vibrations of the atoms that the zero-point terms cover, with those under 50 cm⁻¹ raised to that. The spread is that of the methods with dispersion. It isn't the whole error, since tunnelling, other paths, anharmonic motion and the other atoms' entropy are left out. None is given where a barrier is too low for the theory, or from a molecule that the method binds by under 3kT. They haven't been checked against measurements, and aren't rates of growth or etching.", "tables": [{"of": "From the gas over the saddle. It's for a free site and an ideal gas at 1 Torr, and holds while adsorbed molecules mostly desorb again. None is given where they would mostly fill the site.", "rates": [{"celsius": 25, "log10_per_second": {"r²SCAN+rVV10": -37.8, "CCSD(T) on a cluster": -44.0, "HSE06-D3(BJ)": -43.1, "rev-vdW-DF2": -36.3, "RPBE": -46.6, "ωB97M-V on a cluster": -41.4}, "spread_in_decades": 7.7}, {"celsius": 250, "log10_per_second": {"r²SCAN+rVV10": -20.4, "CCSD(T) on a cluster": -23.9, "HSE06-D3(BJ)": -23.4, "rev-vdW-DF2": -19.6, "RPBE": -25.4, "ωB97M-V on a cluster": -22.5}, "spread_in_decades": 4.3}, {"celsius": 600, "log10_per_second": {"r²SCAN+rVV10": -10.9, "CCSD(T) on a cluster": -13.0, "HSE06-D3(BJ)": -12.7, "rev-vdW-DF2": -10.4, "RPBE": -13.9, "ωB97M-V on a cluster": -12.1}, "spread_in_decades": 2.6}]}, {"of": "From the path's start over the saddle. The molecule can desorb instead, so this doesn't rank gases by how readily they react.", "rates": [{"celsius": 25, "log10_per_second": {"r²SCAN+rVV10": -33.0, "CCSD(T) on a cluster": -37.7, "HSE06-D3(BJ)": -36.7, "rev-vdW-DF2": -30.3, "RPBE": null, "ωB97M-V on a cluster": -35.4}, "spread_in_decades": 7.4}, {"celsius": 250, "log10_per_second": {"r²SCAN+rVV10": -13.8, "CCSD(T) on a cluster": -16.5, "HSE06-D3(BJ)": -15.9, "rev-vdW-DF2": -12.2, "RPBE": null, "ωB97M-V on a cluster": -15.2}, "spread_in_decades": 4.3}, {"celsius": 600, "log10_per_second": {"r²SCAN+rVV10": -3.5, "CCSD(T) on a cluster": null, "HSE06-D3(BJ)": null, "rev-vdW-DF2": null, "RPBE": null, "ωB97M-V on a cluster": null}}]}, {"of": "Backwards from the path's end over the saddle.", "rates": [{"celsius": 25, "log10_per_second": {"r²SCAN+rVV10": -23.8, "CCSD(T) on a cluster": -28.1, "HSE06-D3(BJ)": -26.3, "rev-vdW-DF2": -19.7, "RPBE": -17.7, "ωB97M-V on a cluster": -25.5}, "spread_in_decades": 8.4}, {"celsius": 250, "log10_per_second": {"r²SCAN+rVV10": -7.7, "CCSD(T) on a cluster": -10.2, "HSE06-D3(BJ)": -9.1, "rev-vdW-DF2": -5.4, "RPBE": -4.2, "ωB97M-V on a cluster": -8.7}, "spread_in_decades": 4.8}, {"celsius": 600, "log10_per_second": {"r²SCAN+rVV10": 1.0, "CCSD(T) on a cluster": -0.5, "HSE06-D3(BJ)": 0.1, "rev-vdW-DF2": 2.4, "RPBE": 3.1, "ωB97M-V on a cluster": 0.4}, "spread_in_decades": 2.9}]}]}, "notes": ["A separate search over sites and conformers found no product of this equation alone that lies more than 0.05 eV below this path's."], "states": {"about": "All of these are r²SCAN+rVV10's, unless a key names another method. An atom's number is its place in the cell, and a bonded neighbour is any atom within about 1.3 times the sum of the covalent radii, which at a saddle can be a mere contact. Energies count from the surface before the step, with any arriving gas far away. An imaginary wavenumber is from DFT's curvature along a direction that the optimiser's model gave, so its size is roughly a lower limit. Stiff vibrations are the harmonic ones above 1300 cm⁻¹, of the atoms around the reacting bonds alone. A slab's gap and edges are those of the whole thin slab at its k-points, surface states and underside included, so they aren't the material's own. Where a molecule has no bound empty level, its LUMO is a state of its box. The dipole is the whole cell's, and is positive where its positive end is on top. Bader's charges are from VASP's smooth valence density, in basins that critic2 found, and in tests lay up to 0.23 e from those of our DFT code (about 6% of Si's, and 10% of H's). ", "in_order": [{"state": "the surface before the step", "is": "a minimum", "lengths_Å": {"Si81–O85": 1.61}, "bonded_neighbours_Å": {"Si81": "F101 1.57, O85 1.61, O78 1.61, O57 1.62", "O85": "Si81 1.61, Si61 1.61"}, "bader_charges_e": {"Si81": 3.26, "O85": -1.61}, "gap_eV": {"r²SCAN+rVV10": 7.07, "HSE06-D3(BJ)": 8.23}, "band_edges_from_the_vacuum_eV": {"r²SCAN+rVV10": {"highest_filled": -9.39, "lowest_empty": -2.33}, "HSE06-D3(BJ)": {"highest_filled": -10.3, "lowest_empty": -2.07}}, "dipole_e_Å": -1.08, "angles_deg": {"Si81–O85–Si61": 140}}, {"state": "the arriving gas", "is": "a molecule of CH₃F", "lengths_Å": {"F109–C105": 1.39}, "stiff_vibrations_per_cm": [1467, 1481, 1483, 3018, 3108, 3110], "bonded_neighbours_Å": {"C105": "H108 1.09, H106 1.09, H107 1.09, F109 1.39", "F109": "C105 1.39"}, "bader_charges_e": {"C105": 0.56, "F109": -0.67}, "homo_lumo_gap_eV": {"r²SCAN+rVV10": 8.3, "HSE06-D3(BJ)": 9.04}}, {"state": "the path's start", "is": "a minimum", "energy_eV": -0.32, "lengths_Å": {"Si81–F109": 3.2, "O85–C105": 3.3, "F109–C105": 1.4, "Si81–O85": 1.61}, "stiff_vibrations_per_cm": [1471, 1477, 1481, 3032, 3128, 3135], "bonded_neighbours_Å": {"Si81": "F101 1.57, O85 1.61, O78 1.61, O57 1.62", "O85": "Si81 1.61, Si61 1.61", "C105": "H106 1.09, H108 1.09, H107 1.09, F109 1.40", "F109": "C105 1.40"}, "bader_charges_e": {"Si81": 3.26, "O85": -1.61, "C105": 0.51, "F109": -0.68, "sum over the atoms from the gas": 0.0}, "gap_eV": {"r²SCAN+rVV10": 6.88, "HSE06-D3(BJ)": 8.13}, "dipole_e_Å": -0.76}, {"state": "the saddle", "is": "a saddle", "energy_eV": 2.38, "lengths_Å": {"Si81–F109": 1.75, "O85–C105": 2.17, "F109–C105": 2.07, "Si81–O85": 1.71}, "angles_deg": {"C105–F109–Si81": 106, "O85–Si81–F109": 82, "F109–C105–O85": 64, "Si81–O85–C105": 103}, "imaginary_wavenumber_per_cm": 499, "stiff_vibrations_per_cm": [1397, 1446, 3115, 3294, 3308], "bonded_neighbours_Å": {"Si81": "F101 1.61, F109 1.75, O78 1.63, O57 1.70, O85 1.71", "O85": "Si61 1.63, Si81 1.71", "C105": "H106 1.08, H107 1.08, H108 1.08", "F109": "Si81 1.75"}, "bader_charges_e": {"Si81": 3.28, "O85": -1.5, "C105": 0.07, "F109": -0.75, "sum over the atoms from the gas": -0.1}, "gap_eV": {"r²SCAN+rVV10": 3.1, "HSE06-D3(BJ)": 4.35}, "dipole_e_Å": -0.51}, {"state": "the path's end", "is": "a minimum", "energy_eV": 0.1, "lengths_Å": {"Si81–F109": 1.57, "O85–C105": 1.45, "F109–C105": 2.62, "Si81–O85": 2.72}, "stiff_vibrations_per_cm": [1475, 1480, 1504, 3032, 3115, 3146], "bonded_neighbours_Å": {"Si81": "F109 1.57, F101 1.58, O57 1.60, O78 1.61", "O85": "C105 1.45, Si61 1.61", "C105": "H106 1.09, H108 1.09, H107 1.09, O85 1.45", "F109": "Si81 1.57"}, "bader_charges_e": {"Si81": 3.27, "O85": -1.38, "C105": 0.46, "F109": -0.83, "sum over the atoms from the gas": -0.22}, "gap_eV": {"r²SCAN+rVV10": 6.35, "HSE06-D3(BJ)": 7.5}, "dipole_e_Å": -0.83}]}, "structures": {"about": "Positions in Å of the reacting groups and the atoms that hold them, with the vacuum along +z. The minima and saddles are r²SCAN+rVV10's. The slab is periodic in its plane, so two bonded atoms may be printed a cell apart.", "the path's start": "O57 5.33 10.97 11.78; Si61 7.49 13.93 11.81; O78 3.93 13.08 12.36; Si81 5.21 12.22 12.80; O85 6.57 13.07 12.81; F101 4.98 11.69 14.26; C105 5.89 14.82 15.52; H106 5.45 15.42 16.31; H107 6.92 15.14 15.33; H108 5.86 13.76 15.78; F109 5.14 15.01 14.36", "the saddle": "O57 5.50 11.36 11.64; Si61 7.49 13.93 11.77; O78 3.85 13.05 12.42; Si81 5.16 12.29 13.02; O85 6.63 13.16 12.92; F101 5.04 10.99 13.96; C105 6.91 13.89 14.94; H106 6.22 14.51 15.48; H107 7.69 14.40 14.40; H108 7.13 12.90 15.34; F109 5.00 13.24 14.48", "the path's end": "O57 5.49 11.18 11.78; Si61 7.57 14.12 11.74; O78 3.81 13.03 12.48; Si81 4.66 11.77 13.02; O85 6.66 13.62 12.97; F101 3.64 10.64 13.46; C105 7.15 13.93 14.30; H106 6.30 14.21 14.91; H107 7.86 14.76 14.27; H108 7.64 13.05 14.72; F109 5.39 11.99 14.39"}, "run_times": ["search for the lowest product with the learned potential PET-MAD and D3(BJ) (109 atoms): 308 s on 16 vCPUs (AMD EPYC).", "search for the step's paths with the learned potential PET-MAD and D3(BJ) (109 atoms): 3,625 s on 16 vCPUs (AMD EPYC).", "starts for a second search with the learned potential PET-MAD and D3(BJ) (109 atoms): 665 s on 8 vCPUs (AMD EPYC).", "searches for saddles and their ends with a learned potential, and not DFT (109 atoms): 110 s on one shared H100.", "first guesses at the step's saddles with the learned potential PET-MAD and D3(BJ) (109 atoms): 341 s on 16 vCPUs (AMD EPYC).", "relaxations with a learned potential, and not DFT (109 atoms): 45 s on one shared H100.", "checks of the proposed structures with the learned potential PET-MAD and D3(BJ) (109 atoms): 20 s on 8 vCPUs (AMD EPYC).", "single points of a molecule or a capped cluster in HSE06-D3(BJ), ωB97M-V, r²SCAN+rVV10, in a triple-zeta basis, in PySCF, 5 runs (5 to 16 atoms): 17 to 132 s each on 8 vCPUs (AMD EPYC).", "CCSD(T) of a molecule or a capped cluster in a triple-zeta basis, with MP2 in a quadruple-zeta one, in PySCF, 2 runs (5 to 11 atoms): 13 to 99 s each on 8 vCPUs (AMD EPYC).", "CCSD(T) of a molecule or a capped cluster in a triple-zeta basis, with MP2 in a quadruple-zeta one, in PySCF, 3 runs (16 atoms): 308 to 364 s each on 16 vCPUs (AMD EPYC)."]}